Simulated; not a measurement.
{"formula": "BaPd2", "space_group": "Fd-3m", "property": "surface energy and work function", "of": {"face": "(1 0 0)", "termination": "half a plane of Ba, with 2 Pd at 1.00 Å beneath it as cut"}, "method": {"name": "r²SCAN on a slab", "program": "dft", "known_error": "In our r²SCAN tests, work functions were 0.2 eV too low on average and up to 0.7 (37 faces of 16 crystals), and five elements' mean surface energies within 21% of measurement; compounds' are untested."}, "notes": ["Those differ slightly, which adds to the error of any difference between the runs, and can by itself fail a check.", "The surface stress is rough: in our test on one face of a metal, it went from 0.8 to 1.9 N/m with the mesh and the thickness.", "The cut leaves half of one plane on each side, and a face that ends in a whole plane can have very different values.", "The cut breaks 31.1 Ba–Pd (3.32 Å), 12.5 Pd–Pd (2.83 Å) and 6.2 Ba–Ba (3.47 Å) bonds per nm², for the two new faces together.", "The slab is bare and stoichiometric. A learned potential (PET-OMat) chose its cut and starting positions, from which r²SCAN relaxed it. A reconstruction may have been missed, and no other thickness was tried."], "values": {"surface_energy_J_per_m2": 0.92, "work_function_eV": 2.74, "tensile_surface_stress_averaged_over_directions_N_per_m": 1.0, "outer_atoms_move_out_from_slab_middle_A": {"Ba": -0.12}}, "structure": {"origin_choice": 2, "cell": {"a": 8.013}, "sites": [["Ba", "8a", 0.125, 0.125, 0.125], ["Pd", "16d", 0.5, 0.5, 0.5]], "relaxed_in": "r²SCAN", "starting_structure": "a calculated one from the Materials Project", "slab": {"atoms": 48, "thickness_A": 16.0, "surface_cell": {"a": 8.01, "b": 8.01, "gamma": 90.0}}}, "ground_state": {"method": "r²SCAN", "program": "dft", "energy_above_hull_meV_per_atom": 0, "magnetic_order": "none"}, "notes_on_the_results": {"notes": ["Another cut of this face gives 1.01 J/m², as the mean of its two sides.", "Another cut of this face gives 0.93 J/m²."]}, "run_times": {"this_property": ["The learned potential PET-OMat, first guess at the structure, which DFT may not use (6 atoms): 9 s on 4 vCPUs (AMD EPYC).", "The learned potential PET-OMat, screening and relaxations of candidate slabs, 3 runs (at most 112 atoms): from 36 s (1 face) to 1.9 min (7 faces) on 16 vCPUs, summing to 3.4 min.", "r²SCAN relaxation in a fixed cell (18 atoms, 49 k-points, cell with vacuum, 4 steps): 74 s on 16 vCPUs (AMD EPYC).", "r²SCAN single point (18 atoms, 100 k-points, cell with vacuum): 40 s on 16 vCPUs (AMD EPYC).", "r²SCAN single point, 3 runs (6 atoms): from 61 s (1,500 k-points) to 1.8 min (1,610 k-points) on 4 vCPUs (AMD EPYC), summing to 4.0 min.", "r²SCAN single point, 9 runs: from 25 s (12 atoms, 833 k-points) to 92 s (48 atoms, 50 k-points, cell with vacuum) on 16 vCPUs (AMD EPYC), summing to 9.1 min.", "r²SCAN relaxation in a fixed cell, 6 runs (cell with vacuum): from 45 s (24 atoms, 49 k-points, 4 steps) to 1.7 min (48 atoms, 28 k-points, 4 steps) on 16 vCPUs (AMD EPYC), summing to 6.5 min.", "Together these used 5.9 vCPU-hours.", "These runs were for 7 cuts of its faces together."]}}